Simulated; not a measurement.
{"formula": "Sr2CdWO6", "space_group": "I4/m", "property": "elastic stiffness", "method": {"name": "r²SCAN, from the stresses under small strains with the atoms relaxed, at 0 K", "program": "dft", "known_error": "In our tests of r²SCAN on semiconductors and insulators without moments, the bulk modulus was typically 6% from the measured one (167 crystals), and the shear modulus 4%, mostly too high (57)."}, "notes": ["The values leave out spin–orbit coupling.", "The remaining notes are on the crystal's structure and ground state.", "A real form can lie above another if it is made at high pressure or temperature. DFT can also misrank two forms, as r²SCAN puts rutile above anatase, and hcp Co above bcc.", "In a wide-gap oxide of Ti, V, Nb, Ta, Mo or W, the gap in r²SCAN is typically 0 to 15% below the measured edge of absorption, by our tests."], "caution": "Some of these results are doubtful; see the notes after them.", "structure": {"cell": {"a": 5.724, "c": 8.325}, "sites": [["Sr", "4d", 0, 0.5, 0.25], ["Cd", "2a", 0, 0, 0], ["W", "2b", 0, 0, 0.5], ["O", "4e", 0, 0, 0.2691], ["O", "8h", 0.2082, 0.3356, 0]], "relaxed_in": "r²SCAN", "starting_structure": "a calculated one from the Materials Project"}, "values": {"bulk_modulus_GPa": null, "shear_modulus_GPa": null, "young_modulus_GPa": null, "poisson_ratio": null, "elastically_stable": null, "elastic_constants_GPa": null, "density_g_per_cm3": 6.91}, "ground_state": {"method": "r²SCAN", "program": "dft", "energy_above_hull_meV_per_atom": 17, "magnetic_order": "none"}, "notes_on_the_results": {"notes": ["A strain of about 1% moves atoms by up to 0.34 Å, and that cell ends about 4 meV per atom below the relaxed crystal. So the crystal is unstable, or only a small barrier keeps it from a lower structure, and there are no reliable elastic constants. Atoms of the site O1, counting that element's sites in the structure's order, move furthest, one of them roughly along [1−10], under the strain ε₃ = −1%, ε₄ = −1.5%, ε₆ = −1.5% (x along a and y in the plane of a and b).", "A linear fit to the stresses all the same gives, in GPa, C₁₁ = 196, C₁₂ = 87.9, C₁₃ = 109, C₃₃ = 230, C₄₄ = −16.9, C₆₆ = 68.4, C₁₆ = −12.6 (atoms relaxed under strains of about 1%, x along a and y in the plane of a and b). By those the crystal would be mechanically unstable, but such a fit can't show that it is. These numbers may be far off, and don't count as results.", "That fit includes the lower structure's stress, so its numbers aren't this crystal's.", "The remaining notes are on the crystal's structure and ground state.", "The crystal lies 17 meV per atom above another structure of this formula, one from the Materials Project in space group P2_1/c."]}, "run_times": {"this_property": ["r²SCAN relaxation in a fixed cell for the elastic constants, 4 runs (10 atoms, 5×5×5 k-mesh): from 10 s (5 steps) to 16 s (7 steps) on 16 vCPUs (AMD EPYC), summing to 49 s."]}}